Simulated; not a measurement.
{"step": "NH3* → NH2* + H*", "covered_by": "Cl*, 7 in the cell, or 7.0 a nm²", "face": "Rh(111)", "about": "Part of a network of reactions for the thermal atomic layer deposition of Rh on itself. The slab was cut from the crystal at rev-vdW-DF2's lattice (a = 3.811 Å), and is 6.6 Å thick, with its lowest 50% of atoms held. In rev-vdW-DF2's tests of this slab with Cl, CO and an adatom, a finer k-mesh than the energies' moved an energy of adsorption by up to 0.01 eV (0.6%), a wider cell (where the site was the same) by 0.04 eV (2.1%), and more held layers by 0.06 eV (3.0%), where the percentages are of those energies' mean size. The clean slab has no moment in rev-vdW-DF2, but r²SCAN+rVV10 has a magnetic state that is 3 meV an atom lower, which isn't used.", "method": "Plane-wave PAW DFT in our DFT code. rev-vdW-DF2 made the structures and vibrations, from starts that learned potentials proposed, and r²SCAN+rVV10, optB88-vdW and RPBE are single points on those structures. optB88-vdW is close kin to rev-vdW-DF2, so their agreement shows little. RPBE has no dispersion, so it binds large fragments too weakly, to the slab and to each other. A star marks what is adsorbed. Energies are electronic, with no zero-point energy unless they say so. PET-MAD ran with D3 dispersion. The slab is Rh64, with its lowest 32 atoms held, in a cell of 1.01 nm² by 22.5 Å, with a dipole correction. Its k-mesh is 2×2 shifted for structures and 3×3 shifted for energies, which are extrapolated from a Gaussian smearing of 0.2 eV. Each energy had a search for lower electronic states. rev-vdW-DF2's also tested for a magnet, and the other methods have spin only where it found one. In a bond or a structure the slab's atoms are marked (s) and the layer's (l), and z is from the slab's highest atom under the layer alone. Atoms count as bonded within 1.22 times the sum of their covalent radii plus 0.1 Å, and hollows of different stacking aren't told apart. Wavenumbers are with the slab held still, so by the reduced mass the stretch of a bond to one of its atoms is too low, by up to about half where that atom is much the lighter. The layer is held still too, so the stretch of a heavy atom's bond to one of its light atoms can be several times too low. The layer's copies are spectators, and whatever the equation names is added to them. Every structure has that same count, which stay whole on the slab but are arranged anew, and its energy is taken against the layer alone, as its own search arranged it, which needn't be the lowest way. What is added can squeeze the spectators into the rest of a small cell, which can cost more than on a wide face at this coverage. Only a metal atom that is added, bare or in a complex, may bond to spectators, and not if one of its ligands is their like. Any other bond to one counts as another species, and so as another step. Whether such a layer would form, or last at a process's temperature, isn't tested here. Each reactant and product is at its lowest found, in a cell of its own with the whole layer.", "the_layer_alone_in_rev-vdW-DF2": {"copies_by_their_bonds": {"Cl to 2 Rh": 5, "Cl to 3 Rh": 2}}, "search": "The learned potential PET-MAD began 18 scans and 40 guesses with the bonds half made, tried tops in 112 further arrangements of the spectators, and refined the lowest. DFT tried 3 of its lowest paths, and a lower one may exist. Moves between sites, of the spectators too, are taken to be faster than the step.", "known_errors": ["Against 15 barriers of small molecules on Ru, Rh, Ir and NiAl, derived from measurements (three are those of functionals that match molecular beams, one of them RPBE), the mean absolute error was 0.41 eV (46% of the mean size) in rev-vdW-DF2, 0.50 (55%) in r²SCAN+rVV10, 0.35 (39%) in optB88-vdW and 0.16 (18%) in RPBE. On average rev-vdW-DF2 put the 7 from the gas 0.56 eV (77%) too low, the 5 splittings on the surface 0.29 eV (31%) too low and the 3 recombinations 0.28 eV (22%) too high. In rev-vdW-DF2, 29 differences between them of over 0.2 eV (0.87 on average) were 58% off, and 86% had the right sign. So rev-vdW-DF2 missed our pass mark (0.2 eV and 25%, with differences under 50% off and 85% right in sign). RPBE met it. Trends between faces are barely tested. No measured case had a halogen, a precursor or a large ligand, or was on Mo or a silicide.", "That check is of clean faces. Among spectators only two values were checked, water's binding among O on Ru and CO's barrier to burning among O on Rh (with 0.44 of a layer, against the measured 0.5), and the mean absolute error was 0.18 eV (20% of the mean size) in rev-vdW-DF2, 0.33 (37%) in r²SCAN+rVV10, 0.18 (21%) in optB88-vdW and 0.27 (30%) in RPBE. These are too few for a pass.", "A lower arrangement may exist. A fragment that is no step's reactant has seldom had such a start.", "Of 161 random states and tops on covered faces, a search twice as long from another seed found one lower by over 0.1 eV for 29 (18%), by 1.12 eV at most, and only a higher one for 25. It found one for 1 of the 2 that had none.", "In 14 random cases with no spin in the narrower cells, VASP's r²SCAN+rVV10 gave the saddles' heights over their two ends within 0.008 eV of this program's on average (1.0% of their mean size), and 0.04 eV at worst."], "outcome": "The top is a saddle that was converged on DFT's forces, with a negative curvature along its mode. DFT relaxations from its two sides gave the structures before and after it. Those could stop at 0.05 eV/Å, so either may be a shelf and no true minimum.", "top_above_the_reactants_eV": {"covered": {"rev-vdW-DF2": 1.9, "r²SCAN+rVV10": 1.97, "optB88-vdW": 1.97, "RPBE": 2.07, "range": "0.17 eV, 9% of their mean size (0.07 eV without RPBE)"}, "clean": {"rev-vdW-DF2": 1.37, "r²SCAN+rVV10": 1.38, "optB88-vdW": 1.42, "RPBE": 1.52}}, "top_above_the_free_molecule_eV": {"covered": {"rev-vdW-DF2": 0.75, "r²SCAN+rVV10": 0.72, "optB88-vdW": 0.77, "RPBE": 1.54, "range": "0.82 eV, 87% of their mean size (0.05 eV without RPBE)", "signs": "agree"}, "clean": {"rev-vdW-DF2": 0.23, "r²SCAN+rVV10": 0.12, "optB88-vdW": 0.29, "RPBE": 0.93}}, "top_above_the_products_eV": {"covered": {"rev-vdW-DF2": 0.89, "r²SCAN+rVV10": 0.98, "optB88-vdW": 0.9, "RPBE": 0.91, "range": "0.09 eV, 10% of their mean size (0.09 eV without RPBE)"}, "clean": {"rev-vdW-DF2": 1.23, "r²SCAN+rVV10": 1.33, "optB88-vdW": 1.24, "RPBE": 1.22}}, "reaction_energy_eV": {"covered": {"rev-vdW-DF2": 1.01, "r²SCAN+rVV10": 0.99, "optB88-vdW": 1.07, "RPBE": 1.16, "range": "0.17 eV, 16% of their mean size (0.08 eV without RPBE)", "signs": "agree"}, "clean": {"rev-vdW-DF2": 0.13, "r²SCAN+rVV10": 0.05, "optB88-vdW": 0.19, "RPBE": 0.29}}, "rise_of_the_top_from_the_clean_face_eV": {"rev-vdW-DF2": 0.52, "r²SCAN+rVV10": 0.61, "optB88-vdW": 0.47, "RPBE": 0.61, "range": "0.14 eV, 25% of their mean size (0.14 eV without RPBE)", "signs": "agree"}, "rates": {"about": "By transition-state theory, at kT/h over the highest in free energy of the top and the two sides, with no tunnelling, diffusion or count of equivalent paths. Where two fragments meet, a constant is per site, and is to be multiplied by both coverages. The adsorbate's atoms vibrate harmonically on a rigid slab, with imaginary modes and those under 50 cm⁻¹ raised to that, which understates the entropy of what is loosely bound. They leave out the layer's own vibrations and the entropy of its arrangements.", "°C": [200, 300, 400], "forward": {"rev-vdW-DF2_zero_point_change_to_the_top_eV": -0.19, "rev-vdW-DF2_prefactor_over_the_top_at_300_°C_per_s": "6.3e+12", "log10_rate_constant_per_s": {"rev-vdW-DF2": [-5.5, -2.2, 0.1], "r²SCAN+rVV10": [-6.2, -2.9, -0.5], "optB88-vdW": [-6.2, -2.9, -0.5], "RPBE": [-7.3, -3.7, -1.2], "range": [1.8, 1.5, 1.3], "range_without_RPBE": [0.7, 0.7, 0.6]}}, "backward": {"rev-vdW-DF2_zero_point_change_to_the_top_eV": -0.04, "rev-vdW-DF2_prefactor_over_the_top_at_300_°C_per_s": "1.7e+13", "log10_rate_constant_per_s": {"rev-vdW-DF2": [4.1, 5.8, 6.9], "r²SCAN+rVV10": [3.2, 5.0, 6.3], "optB88-vdW": [4.0, 5.7, 6.9], "RPBE": [3.9, 5.6, 6.8], "range": [0.9, 0.8, 0.6], "range_without_RPBE": [0.9, 0.8, 0.6]}}, "from_the_gas": {"about": "Of an ideal gas that is trapped at every collision, and then either leaves or takes this step, on 15 sites a nm². It assumes a free way to where the path begins, which may be a ready hole in the layer, so the real chance may be orders of magnitude lower.", "collisions_per_site_and_s_at_10_Pa": [20000.0, 18000.0, 16000.0], "log10_chance_per_collision_if_the_way_in_is_free": {"rev-vdW-DF2": [-10.9, -9.6, -8.6], "r²SCAN+rVV10": [-10.6, -9.4, -8.4], "optB88-vdW": [-11.1, -9.8, -8.8], "RPBE": [-19.4, -16.6, -14.6], "range": [8.8, 7.2, 6.2], "range_without_RPBE": [0.5, 0.4, 0.4]}}}, "in_rev-vdW-DF2": {"apart": {"NH3*": "N to 1 Rh", "H*": "H to 3 Rh", "NH2*": "N to 2 Rh"}, "along_the_path": {"before": {"eV_against_the_top_on_the_structures_mesh": -1.77, "parting_N1–H4_Å": 1.03, "bonded": "N to 1 Rh"}, "top": {"eV_against_the_top_on_the_structures_mesh": 0.0, "parting_N1–H4_Å": 1.5, "bonded": "N to 2 Rh; H to 1 Rh"}, "after": {"eV_against_the_top_on_the_structures_mesh": -0.64, "parting_N1–H4_Å": 2.65, "bonded": "N to 2 Rh; H to 3 Rh"}}, "at_the_top": {"bonds_to_the_slab_Å": {"N1–Rh(s)": [2.06, 2.15], "H4–Rh(s)": [1.65]}, "own_bonds_Å": {"N1–H2": 1.03, "N1–H3": 1.04}, "bader_charge_e": 0.08, "bader_charges_e": {"N1": -0.94, "H2": 0.41, "H3": 0.43, "H4": 0.18}, "work_function_eV": {"the_layer_alone": 5.65, "with_it": 5.57}, "wavenumbers_cm-1": "1032i 265 295 332 517 728 971 981 1460 1648 3143 3340", "to_the_nearest_spectators_Å": ["H3–Cl(l) 2.16", "H4–Cl(l) 2.27", "H2–Cl(l) 2.64"], "structure_Å": "N1 0.00 0.00 1.74; H2 0.70 0.51 2.30; H3 -0.75 -0.40 2.34; H4 0.88 -1.22 1.65; Rh(s) 0.47 -1.08 0.05; Rh(s) -0.91 1.20 0.21; Cl(l) -2.45 -1.74 2.25; Cl(l) 3.04 -1.39 2.33; Cl(l) 2.52 2.39 2.00"}}, "run_times": ["a search for a fragment's layers with the learned potential PET-MAD (80 atoms): 1,320 s on 16 vCPUs (AMD EPYC).", "anneals by molecular dynamics, and relaxations with a learned potential, and not DFT (71 atoms): 82 s on one shared H100.", "relaxations with a learned potential, and not DFT (71 atoms): 2 s on one shared H100.", "rev-vdW-DF2 relaxation of a slab in our DFT code, 5 runs (71 atoms): 32 to 208 s each on 16 vCPUs (AMD EPYC, Intel Xeon).", "rev-vdW-DF2 single point on a slab in our DFT code, with a search for lower electronic states, 3 runs (71 to 75 atoms): 17 to 310 s each on 16 vCPUs (AMD EPYC).", "a search for a fragment's poses with the learned potential PET-MAD (68 atoms): 59 s on 16 vCPUs (AMD EPYC).", "a search for a step's saddles with the learned potential PET-MAD, 2 runs (68 to 75 atoms): 921 to 1,808 s each on 16 vCPUs (AMD EPYC, Intel Xeon).", "a search for a fragment's poses among spectators with the learned potential PET-MAD (75 atoms): 265 s on 16 vCPUs (AMD EPYC).", "rev-vdW-DF2 search for a saddle and its ends in our DFT code, with the learned potential PET-MAD choosing the steps (75 atoms): 2,168 s on 16 vCPUs (Intel Xeon).", "r²SCAN+rVV10 single point on a slab in our DFT code, with a search for lower electronic states, 2 runs (71 to 75 atoms): 145 to 151 s each on 16 vCPUs (AMD EPYC).", "optB88-vdW single point on a slab in our DFT code, with a search for lower electronic states, 2 runs (71 to 75 atoms): 63 to 87 s each on 16 vCPUs (AMD EPYC, Intel Xeon).", "RPBE single point on a slab in our DFT code, with a search for lower electronic states, 2 runs (71 to 75 atoms): 42 to 48 s each on 16 vCPUs (AMD EPYC, Intel Xeon).", "rev-vdW-DF2 force constants of an adsorbate by finite differences in our DFT code (75 atoms): 296 s on 16 vCPUs (AMD EPYC)."]}